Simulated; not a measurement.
{"formula": "SrAu2O4", "space_group": "I4_1/a", "property": "point defect", "of": {"defect": "Sr on Au's site"}, "method": {"name": "HSE06 supercell at one k-point, with the atoms held where r²SCAN left them after a search in PBEsol, and corrected for its size", "program": "VASP 6.6.1, with our DFT code for the band gap and the permittivities, and pydefect 0.10.1 for the correction", "known_error": "This sort of defect wasn't checked systematically, but donors' levels deeper than 0.1 eV were 0.3 eV from measured ones on average, and anion vacancies' 0.5 eV; it binds localised holes less deeply than our study in r²SCAN, by up to 2 eV in the widest gaps."}, "notes": ["Charges from +1 to −1 were calculated, in a supercell of 70 atoms whose images lie 10.2 Å apart. There, at one mean-value k-point, away from Γ, VASP relaxed eight defect structures with PBEsol, and then, with r²SCAN, the best at each charge that the defect held. A relaxation stops, often at its first step in the second functional, once it is predicted to gain under 4 meV more in the first or 8 meV in the second, and that gain is counted. One that runs out of steps may have up to 50 meV left. The size correction (after Kumagai and Oba) uses a static permittivity of 8.9 to 10.8 by axis.", "Only the nearest neighbours are listed, so longer bonds may be left out.", "The remaining notes are on the crystal's structure and ground state.", "In our tests on compounds of Rh, Ir, Pd, Pt or Au with oxygen or a halogen, the gap in r²SCAN was typically 30 to 50% narrower than HSE06's, which may itself be too wide.", "With spin–orbit coupling a gap in r²SCAN is usually too narrow, so it needn't be nearer the real one than the gap without."], "caution": "Some of these results are doubtful; see the notes after them.", "values": {"host_band_gap_eV": 3.25, "stable_charges": [0, -1], "further_charges_may_be_stable": true, "transition_levels": [{"charges": "0/-1", "above_valence_band_eV": 0.84, "below_conduction_band_eV": 2.42}]}, "structure": {"origin_choice": 2, "cell": {"a": 6.213, "c": 10.188}, "sites": [["Sr", "4a", 0, 0.25, 0.125], ["Au", "8d", 0, 0, 0.5], ["O", "16f", 0.151, 0.4692, 0.3268]], "relaxed_in": "r²SCAN", "starting_structure": "a measured one from the Crystallography Open Database"}, "ground_state": {"method": "r²SCAN", "program": "our DFT code", "energy_above_hull_meV_per_atom": 0, "magnetic_order": "none"}, "notes_on_the_results": {"notes": ["VASP then ran HSE06 on three of the defect's structures and on the perfect cell, with the atoms held. Those are the states that were stable in r²SCAN or might become so, and the hybrid hasn't tested any other charge. The valence-band top is the perfect cell's highest level, moved by r²SCAN's step from its k-point to the true top, and the gap of 3.3 eV is HSE06's by our DFT code. These values leave out spin–orbit coupling, which narrows the ground state's gap by 0.11 eV.", "As the Fermi level rises through the gap, the defect's charge goes from 0 to −1. (0/−1) lies 0.84 eV above the valence-band top and 2.42 eV below the conduction-band bottom. No positive state was found to be stable in the gap (but no starting structure put a second hole into the first one's distortion).", "Counting from the valence-band top, the study from r²SCAN's energies, in the same gap, has (0/−1) at 0.74 eV. That study's energy at a charge of 0 isn't plain r²SCAN's, whose self-interaction tends to spread a carrier. The trapped hole's energy is taken from its orbital, as calculated in the same structure without that carrier. Not all of that study's levels are settled.", "At a charge of −1, it has 4 O at 2.36 Å, where Au had 4 O at 2.01 Å. At a charge of 0, with one unpaired electron and 79% of the atoms' spin on two O, it has 5 O at 2.33 to 2.84 Å, where Au had 4 O at 2.01 Å.", "With self-interaction taken out, the study in r²SCAN traps a hole 0.74 eV from the valence-band top, at a charge of 0. Methods can differ by half an eV or more on such a carrier, even on one structure.", "HSE06 often makes so wide a gap too narrow, by a few tenths of an eV or, in the widest, by over 2 eV, so levels may lie further from one edge or both than is given, and one just inside the true gap may be missed."]}, "run_times": {"this_property": ["Our DFT code, r²SCAN single point (14 atoms, 4×4×4 k-mesh): 8 s on 4 vCPUs (AMD EPYC).", "Our DFT code, HSE06 single point with band energies (14 atoms, 4×4×4 k-mesh, bands at 2 k-points): 44 s on 16 vCPUs (AMD EPYC).", "Our DFT code, r²SCAN single point with band energies (14 atoms, 5×5×5 k-mesh, bands at 4 k-points): 10 s on 4 vCPUs (AMD EPYC).", "Our DFT code, r²SCAN DFPT Γ-point phonons, permittivity and Born charges with their ground state (14 atoms, 75 k-points, further k-points of its own for the field's response): 20 s on 16 vCPUs (AMD EPYC).", "pydefect, finite-size charge corrections, 15 runs: 2 to 3 s each on 4 vCPUs, summing to 34 s.", "Its runs, timed or not, include those on the perfect crystal, and the semilocal search for the defect's structures."]}}